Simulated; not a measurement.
{"formula": "BaPd2S4", "space_group": "P2_1/m", "property": "vacancy", "of": {"defect": "S vacancy", "site": ["S", "2e", 0.7964, 0.25, 0.5094], "charge": 0}, "method": {"name": "r²SCAN supercell, relaxed in a fixed cell", "program": "dft", "known_error": "In 25 pure metals the vacancy's energy was 0.3 eV from the measured one on average and up to 1.1 eV off, and five vacancies other than O's in compounds with a gap were 0.2 to 1.1 eV too low; no alloy or metallic compound was checked, and of magnetic compounds only two oxides, whose O vacancies were 0.3 and 0.9 eV too high."}, "notes": ["It is in a supercell of 84 atoms that repeats every 13.4 Å.", "In the compound the chemical potential of S is at most its element's, and wherever it is lower, the vacancy costs less by as much.", "Only the neutral defect was calculated, though in a crystal with a gap a charged one may cost less.", "An element's sites are numbered in the order in which the structure lists them."], "structure": {"cell": {"a": 6.753, "b": 6.82, "c": 7.269, "beta": 110.05}, "sites": [["Ba", "2e", 0.285, 0.25, 0.4945], ["Pd", "2a", 0, 0, 0], ["Pd", "2e", 0.517, 0.25, 0.0109], ["S", "2e", 0.0263, 0.25, 0.7876], ["S", "2e", 0.7964, 0.25, 0.5094], ["S", "4f", 0.3675, 0.0046, 0.1443]], "relaxed_in": "r²SCAN", "starting_structure": "a calculated one from the Materials Project"}, "values": {"formation_energy_with_its_atom_put_in_its_element_eV": 0.9, "the_same_with_no_atom_moved_eV": 1.14, "element_as": "orthorhombic S₈ (space group Fddd)", "change_of_net_moment_muB": 0.0}, "ground_state": {"method": "r²SCAN", "program": "dft", "energy_above_hull_meV_per_atom": 0, "magnetic_order": "none"}, "notes_on_the_results": {"notes": ["Of the sites that DFT relaxed, the cheapest is S2.", "Relaxing moves the nearest atom, S, by 0.35 Å inwards.", "The crystal's gap in r²SCAN is 1.07 eV, and the vacancy leaves no level deep in it, and no free electrons or holes.", "A learned potential (PET-OMat) gave DFT its first guess, and found no other low minimum by pushing the atoms around this vacancy. From the undistorted crystal, DFT reached the same energy. S1 doesn't count, since on relaxing a neighbour moves into the vacancy. A further site was relaxed only with that potential, which puts S3 higher, though it can misrank them.", "The remaining notes are on the crystal's structure and ground state.", "At its size, the gap in r²SCAN is typically 20 to 40% too narrow, by our tests, and can be under half the real one."]}, "run_times": {"this_property": ["The learned potential PET-OMat, relaxations of a supercell with a vacancy (83 atoms, 3 defect positions): 63 s on 16 vCPUs (AMD EPYC).", "r²SCAN relaxation in a fixed cell, 2 runs (83 atoms, 4 k-points): 31 s (4 steps) and 55 s (5 steps) on 16 vCPUs (Intel Xeon).", "r²SCAN relaxation in a fixed cell, 3 runs (4 k-points): from 79 s (84 atoms, 5 steps) to 3.1 min (83 atoms, 12 steps) on 4 vCPUs, summing to 6.1 min.", "r²SCAN single point, 13 runs: from 6 s (14 atoms, 24 k-points) to 4.5 min (83 atoms, 4 k-points, spin-polarised) on 4 vCPUs, summing to 23 min.", "Together these used 2.6 vCPU-hours.", "Its runs, timed or not, include those on the perfect crystal, but not any shared ones behind its element's energy."]}}